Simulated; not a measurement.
{"formula": "Tl3La2AcS6", "space_group": "C2/m", "property": "effective masses", "method": {"name": "r²SCAN+rVV10 without spin–orbit coupling or phonons, as the bare bands' conductivity masses, averaged over each edge's carriers at 300 K", "program": "The DFT code and BoltzTraP2 26.3.1", "known_error": "In our tests against HSE06 with spin–orbit coupling, r²SCAN's mean masses were 8% off for the electrons of 12 semiconductors and 13% off for the holes of nine, which were mostly too light."}, "notes": ["A carrier's mass is the harmonic mean over directions.", "The distance to the next band is the least at one k-point, among the states within 0.1 eV of the edge.", "Spin–orbit coupling on its heavy atoms can change the masses markedly.", "Coordinates of k are in the reciprocal axes of the conventional cell.", "The remaining notes are on the crystal's structure and ground state.", "The gap in r²SCAN+rVV10 is typically 20 to 30% too narrow, by our tests."], "caution": "Some of these results are doubtful; see the notes after them.", "values": {"electron_mass_mₑ": 1.5, "electron_masses_by_direction_mₑ": {"at 2° from a": 1.3, "along b": 1.5, "at 2° from the normal to the ab plane": 1.9}, "electron_density_of_states_mass_mₑ": 4.9, "effective_density_of_conduction_states_at_300_K_per_cm3": 2.7e+20, "conduction_bottom_at": "near k = (0.4, 0.8, −0.4)", "distance_to_the_next_conduction_band_eV": 0.0, "hole_mass_mₑ": 0.45, "hole_masses_by_direction_mₑ": {"normal to the ab plane": 0.3, "along a": 0.59, "along b": 0.59}, "hole_density_of_states_mass_mₑ": 0.45, "effective_density_of_valence_states_at_300_K_per_cm3": 7.6e+18, "valence_top_at": "zone-boundary point k = (0, 0, 0.5)", "distance_to_the_next_valence_band_eV": 0.93}, "structure": {"cell": {"a": 7.461, "b": 12.917, "c": 7.754, "beta": 108.69}, "sites": [["Tl", "2a", 0, 0, 0], ["Tl", "4g", 0, 0.3335, 0], ["La", "4h", 0, 0.1666, 0.5], ["Ac", "2d", 0, 0.5, 0.5], ["S", "4i", 0.2282, 0, 0.709], ["S", "8j", 0.2411, 0.3293, 0.7113]], "relaxed_in": "r²SCAN+rVV10", "starting_structure": "a calculated one from the Alexandria database"}, "ground_state": {"method": "r²SCAN+rVV10", "program": "dft", "energy_above_hull_meV_per_atom": 22, "magnetic_order": "none"}, "notes_on_the_results": {"notes": ["HSE06 puts the conduction bottom at zone-boundary point k = (0.5, 0.5, −0.5), so the electrons' masses may differ from these."]}, "run_times": {"this_property": ["r²SCAN+rVV10 single point with band energies, 6 runs (12 atoms, 3×3×3 k-mesh): from 14 s (bands at 53 k-points) to 65 s (bands at 280 k-points) on 16 vCPUs, summing to 3.9 min.", "r²SCAN+rVV10 single point with band energies (12 atoms, 3×3×3 k-mesh, bands at 1 k-point): 37 s on 4 vCPUs (Intel Xeon).", "BoltzTraP2, band interpolation and Boltzmann transport (12 atoms, 6 bands, 763 irreducible k-points): 26 s on 4 vCPUs (Intel Xeon).", "Together these used 66 vCPU-minutes."]}}